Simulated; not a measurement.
{"step": "the O vacancy + H₂ → 2 H on its cations", "site": "a vacancy of O", "place": "2.1 Å into the amorphous Al₂O₃ from interface 2, amorphous In₃GaZn₂O₈ over amorphous Al₂O₃", "stack": "amorphous Al₂O₃ on amorphous In₃GaZn₂O₈", "series": ["the reactions of one O vacancy (at O73, a vacancy of O) in a stack of amorphous Al₂O₃ on amorphous In₃GaZn₂O₈, by the reagent", "the step the O vacancy + H₂ → 2 H on its cations, at the O vacancy of amorphous Al₂O₃ in a stack of amorphous Al₂O₃ on amorphous In₃GaZn₂O₈, by its depth at interface 2, amorphous In₃GaZn₂O₈ over amorphous Al₂O₃", "the O vacancy + H₂ → 2 H on its cations, at the vacancy that O73 leaves in a stack of amorphous Al₂O₃ on amorphous InGa₃Zn₂O₈, and in stacks made from the same glass, by the channel's share of In among In and Ga"], "model": "The clean cell has 270 atoms and is 11.0 × 11.0 Å in the plane. It repeats 15 Å of amorphous In₃GaZn₂O₈ and 12 Å of amorphous Al₂O₃, with no vacuum. The periodic stack has 15 Å of amorphous In₃GaZn₂O₈ and 12 Å of amorphous Al₂O₃, with two abrupt interfaces and no hydrogen. Both glasses were melted and quenched together, with walls to keep their cations from mixing, on the learned potential NEP89, and then annealed on the learned potential PET-MAD, while a restraint kept the layers from polarising along the normal. This one was chosen from 8 that r²SCAN relaxed, by their energies, gaps, built-in fields and odd coordinations. It was quenched as InGaZnO₄, and In then replaced half of the Ga, evenly in depth and on the sites with more neighbours. r²SCAN aged it by keeping whichever of 882 local disturbances lowered it, and relaxed its atoms and its period at a fixed area. The glass rearranged on that replacement, with atoms moving by up to 2.1 Å, so a site may have other neighbours than in the InGaZnO₄ stack. It is one model of many possible local structures.", "method": "Plane-wave PAW DFT in our DFT code, with waves that fade out about a cutoff of 510 eV and end at 561, the one k-point (¼, ¼, ¼) and 0.01 eV of Gaussian smearing. A model of springs sketched routes for this step, with its possible partners and the sides from which they meet. PET-MAD and another learned potential followed those, and proposed 2 routes. The meta-GGA r²SCAN took a single point at each one's top, and relaxed the ends of each, with all atoms free in a fixed lattice. It ran a climbing-image nudged elastic band of five inner images on 2 of them, and the one with about the lowest top is given, with a preference for the named bonds and for low ends. That path dipped under an end, so it was run again from the dip. The values in the screened hybrid HSE06, the double range-separated hybrid HISS, r²SCAN+rVV10 and the GGA RPBE are single points on r²SCAN's structures. The periodic images of each stage's fitted dipole are removed by this study's own model of layered dielectrics. Every functional's start, top and end were solved with a search for lower electronic states. This is one step at one site of one model, and another mechanism can be lower. The energies have no vibrations, tunnelling or temperature.", "known_errors": "Against 10 measured activation energies of H₂'s reaction with dangling bonds and of the H's loss, with zero-point terms, HSE06 was 0.35 eV off on average (16% of their size). That missed our marks, but beat predicting no change between like cases. The others' mean misses were: HISS 0.36 eV (17%), r²SCAN 0.39 eV (18%). At the Si and Ge of a channel, its barriers counted from H₂ in the gas were on average 0.33 eV too low (21%), and its energies to free an H atom 0.48 eV too high (18%). Some of the measured barriers count from H₂ dissolved in the oxide, which could move that first error by 0.1 eV (6%) either way. Those are all in Si, SiGe, SiC or SiO₂, and no other material's, passivant's or step's energy was checked. In 162 cases drawn at random, a wider search from another seed found a top over 0.1 eV lower in r²SCAN for 11, by up to 1.05 eV (65% of its barrier). In 124 cases, VASP's r²SCAN barrier on the same structures differed by 0.01 eV on average (0.9%). A site alone was relaxed once from the clean stack's structure, with no search for lower forms. ", "notes": ["In r²SCAN an atom over 5 Å away moves by over 0.4 Å between the ends, so the energies may include a change in the stack itself.", "The hybrids' values are single points on r²SCAN's path.", "In HSE06, HISS, r²SCAN, r²SCAN+rVV10 and RPBE the start has two electrons in the stack's own bands, or on atoms further from the site. Its energy then may depend on this thin cell, so no barrier or reaction energy uses it.", "In HSE06, HISS, r²SCAN, r²SCAN+rVV10 and RPBE the top has an electron in the stack's own bands, or on atoms further from the site. Its energy then may depend on this thin cell, so no barrier or reaction energy uses it."], "conventions": "The reaction energy is the end's less the start's. Each is this route's own local minimum, with the reactants or the products side by side, and their lowest form can lie well under it. Atoms keep their numbers in the clean stack, but for added ones and the site's own H, which follow those, and z runs across the layers. Each near atom is given in one periodic image, so a bond may cross the cell's edge. An IAO charge is an atom's charge in our DFT code's intrinsic atomic orbitals.", "bonds_in_r²SCAN": {"broken": ["Ga15–O203", "Zn46–O77", "Zn46–O128", "O86–Al185", "O108–Al166", "O134–Al171", "Al156–O210", "Al160–O222", "H271–H272"], "formed": ["In32–H272", "Zn46–O136", "O89–Al143", "O124–Al155", "O134–Al179", "Al160–H271", "Al166–H272"]}, "eV over the neutral site alone and H₂ in the gas": {"end": {"HSE06": -0.33, "HISS": -0.54, "r²SCAN": -0.49, "r²SCAN+rVV10": -0.58, "RPBE": 0.2}}, "paths": {"r²SCAN": {"note": "These energies are of the electronic state that the band followed. With the atoms unmoved, the search for lower states lowered the top by 0.17 eV. Only the start, top and end were searched.", "distance_along_it_angstrom": [0.0, 1.47, 2.57, 3.72, 4.84, 6.27, 7.89], "uncorrected_energy_eV": [0.0], "lengths_angstrom": {"Ga15–O203": [2.19, 2.18, 2.18, 2.32, 2.58, 2.62, 2.71], "In32–H272": [2.92, 3.04, 3.41, 2.93, 2.18, 1.87, 2.14], "Zn46–O77": [2.09, 2.09, 2.1, 2.1, 2.15, 2.22, 2.71], "Zn46–O128": [2.24, 2.22, 2.22, 2.22, 2.26, 2.31, 3.12], "Zn46–O136": [3.09, 3.1, 3.06, 3.04, 2.95, 2.89, 2.21], "O86–Al185": [2.1, 2.11, 2.11, 2.1, 2.13, 2.39, 2.77], "O89–Al143": [2.69, 2.69, 2.46, 2.29, 2.28, 2.29, 2.28], "O108–Al166": [1.91, 1.91, 1.91, 1.9, 1.9, 2.41, 3.15], "O124–Al155": [2.51, 2.47, 2.16, 2.09, 2.06, 2.02, 2.01], "O134–Al171": [2.05, 2.05, 2.07, 2.11, 2.21, 2.46, 2.59], "O134–Al179": [2.4, 2.4, 2.39, 2.35, 2.26, 2.11, 2.07], "Al156–O210": [2.19, 2.19, 2.2, 2.24, 2.32, 2.41, 2.49], "Al160–O222": [1.94, 1.94, 2.23, 2.85, 3.25, 3.24, 3.33], "Al160–H271": [4.42, 3.33, 2.45, 2.36, 1.78, 1.57, 1.6], "Al166–H272": [3.07, 2.79, 2.88, 2.87, 2.72, 1.86, 1.67], "H271–H272": [0.75, 0.75, 0.75, 0.75, 1.06, 2.23, 2.22]}}}, "hydrogen's_vibrations_in_r²SCAN": {"moving_atoms_with_all_others_held": ["H271", "H272"], "harmonic_modes_per_cm": {"start": [198, 398, 423, 474, 531, 4343], "top": ["782i", 516, 724, 760, 948, 1228], "end": [626, 801, 878, 1024, 1552, 1881]}, "zero_point_energy_to_add_eV": {"barrier": {"H": -0.136, "D": -0.096}, "reverse_barrier": {"H": -0.16, "D": -0.113}, "reaction_energy": {"H": 0.024, "D": 0.017}}}, "electrons_in_HSE06": {"gap of amorphous In₃GaZn₂O₈, eV": 2.26, "start": {"iao_charges": {"H271": 0.04, "H272": -0.01, "Al160": 1.37, "Al166": 1.35}}, "top": {"iao_charges": {"H271": -0.1, "H272": -0.01, "Al160": 1.17, "Al166": 1.32}, "hirshfeld_spins": {"H272": 0.22, "Al160": 0.19, "H271": 0.11, "In32": 0.11}}, "end": {"iao_charges": {"H271": -0.26, "H272": -0.22, "Al160": 1.21, "Al166": 1.13}, "localised orbitals over the valence edge of amorphous In₃GaZn₂O₈": [{"eV": 0.25, "spin": "both", "filling": 1.0, "largest_shares": {"H272": 0.34, "O209": 0.25, "H271": 0.1, "O135": 0.06}}]}}, "ends_in_r²SCAN": {"start": [{"atom": "H271", "bonds_angstrom": {"H272": 0.746}}, {"atom": "H272", "bonds_angstrom": {"H271": 0.746}}, {"atom": "Al160", "bonds_angstrom": {"O89": 1.748, "O194": 1.768, "O244": 1.785, "O222": 1.939}, "bond_angles_degrees": [86.6, 96.4, 102.4, 106.6, 133.2, 136.6]}, {"atom": "Al166", "bonds_angstrom": {"O209": 1.705, "O139": 1.72, "O208": 1.751, "O108": 1.907}, "bond_angles_degrees": [87.0, 97.2, 112.2, 115.0, 119.8, 121.9]}], "end": [{"atom": "H271", "bonds_angstrom": {"Al160": 1.599}}, {"atom": "H272", "bonds_angstrom": {"Al166": 1.671, "In32": 2.14}, "bond_angles_degrees": [96.5]}, {"atom": "Al160", "bonds_angstrom": {"H271": 1.599, "O89": 1.757, "O194": 1.773, "O244": 1.781}, "bond_angles_degrees": [99.0, 103.9, 106.5, 107.4, 118.1, 122.7]}, {"atom": "Al166", "bonds_angstrom": {"H272": 1.671, "O139": 1.751, "O209": 1.753, "O208": 1.833}, "bond_angles_degrees": [88.8, 99.3, 108.1, 111.3, 119.4, 124.4]}]}, "near_atoms_in_r²SCAN_angstrom": {"start": {"H272": [-0.1, -0.51, -0.35], "H271": [-0.78, -0.38, -0.63], "In32": [-0.58, 1.05, 2.06], "O135": [1.42, 0.75, 1.37], "O209": [-1.3, 2.07, 0.19], "Al160": [3.6, -0.86, -0.94], "Al166": [-0.21, 2.47, -1.06], "O257": [-0.15, -1.23, 2.34], "Ga5": [1.73, -1.09, 1.95], "O118": [0.04, -3.05, 0.07], "O139": [-0.46, 1.62, -2.53], "O89": [2.79, -1.64, 0.39], "O208": [1.39, 2.84, -0.45], "Al181": [2.47, 1.87, 0.56], "O123": [-2.32, -0.24, -2.42], "O255": [0.3, -1.84, -2.85], "O194": [3.46, 0.85, -0.53], "O69": [-3.01, -1.63, 0.7], "Al191": [0.09, -3.16, -1.69], "Al175": [-1.17, -1.02, -3.53], "Al142": [-2.48, 1.59, -2.84], "Al151": [0.72, 1.26, -3.89], "O244": [3.2, -1.81, -2.41], "Al143": [1.53, -4.02, 0.5], "O236": [2.05, 2.31, -3.24], "O108": [-0.23, 4.23, -1.8], "O217": [1.86, -0.1, -4.26], "Al161": [2.06, -1.86, -3.85], "O86": [1.4, -4.41, -1.57], "Al185": [1.41, 4.61, -0.85], "Al177": [5.22, 1.18, -0.85], "O136": [0.9, 5.32, 0.65], "Al165": [4.75, -2.75, -2.51], "O222": [5.44, -0.47, -1.44], "O124": [-3.05, 4.88, -2.0], "O97": [5.16, -3.15, -0.76], "Al155": [-3.71, 5.13, 0.41], "Zn46": [3.49, 4.84, 2.25], "O128": [4.92, -4.49, 2.68], "O77": [4.8, 3.95, 3.62], "Al156": [5.34, -1.46, -5.4], "Ga15": [-4.83, 4.43, 4.8], "O203": [4.94, 3.72, 6.46], "O210": [4.8, -1.31, -7.51], "Al171": [-5.31, -2.89, -7.96], "O134": [5.48, -2.12, -9.85], "Al179": [3.33, -2.38, -10.87]}, "top, those over 0.1 Å from the start": {"H272": [0.0, 0.0, 0.0], "H271": [0.73, -0.16, -0.75], "In32": [-0.56, 0.93, 1.89], "O135": [1.63, 0.76, 1.66], "O209": [-1.36, 2.22, 0.14], "Al160": [2.43, -0.69, -0.93], "O257": [-0.12, -1.34, 2.44], "Ga5": [1.73, -1.13, 2.11], "O89": [2.5, -1.81, 0.41], "Al181": [2.5, 1.89, 0.66], "O194": [3.36, 0.73, -0.45], "O244": [3.04, -1.61, -2.34], "Al143": [1.57, -3.9, 0.53], "Al177": [5.1, 0.92, -0.83], "O136": [0.98, 5.4, 0.7], "Al165": [4.71, -2.33, -2.23], "O222": [5.63, -0.59, -1.5], "O124": [-3.08, 4.88, -1.79], "O97": [5.22, -3.1, -0.63], "Al155": [-3.63, 5.12, 0.18], "Ga15": [-4.71, 4.5, 4.6], "O203": [4.86, 3.63, 6.55], "O134": [5.45, -2.1, -9.95]}, "end, those over 0.1 Å from the start": {"H272": [-0.34, 0.01, 0.08], "H271": [1.29, 0.06, -1.43], "In32": [-0.56, 0.95, 1.99], "O135": [1.58, 0.64, 1.64], "O209": [-1.31, 2.2, 0.2], "Al160": [2.6, -0.75, -0.99], "Al166": [-0.09, 1.42, -0.79], "O257": [-0.17, -1.32, 2.44], "Ga5": [1.69, -1.24, 2.06], "O118": [-0.07, -3.13, 0.11], "O89": [2.47, -1.87, 0.35], "O208": [1.35, 2.48, -0.39], "Al181": [2.54, 1.69, 0.66], "O123": [-2.22, -0.23, -2.36], "O194": [3.55, 0.59, -0.33], "O69": [-3.05, -1.53, 0.76], "Al142": [-2.4, 1.61, -2.76], "O244": [3.13, -1.7, -2.4], "Al143": [1.58, -3.97, 0.4], "O108": [-0.1, 4.37, -1.88], "O86": [1.5, -4.12, -1.51], "Al185": [1.32, 4.2, -0.81], "Al177": [5.25, 0.91, -0.74], "O136": [1.08, 5.21, 0.63], "Al165": [4.69, -2.6, -2.31], "O222": [5.91, -0.58, -1.28], "O124": [-3.06, 4.87, -1.74], "O97": [5.18, -3.14, -0.66], "Al155": [-3.59, 5.18, 0.17], "Zn46": [2.86, 4.73, 1.85], "O128": [5.09, -4.26, 2.72], "Al156": [5.36, -1.48, -5.23], "Ga15": [-4.72, 4.61, 4.53], "O203": [4.8, 3.65, 6.59], "O210": [4.82, -1.37, -7.66], "Al171": [-5.29, -2.95, -7.78], "O134": [5.38, -2.03, -10.18], "Al179": [3.47, -2.32, -10.92]}}, "other_routes_in_r²SCAN": ["Its top lies 0.20 eV over the given one's."], "run_times": ["r²SCAN relaxation in our DFT code (270 atoms): 64 s on 16 vCPUs (AMD EPYC).", "r²SCAN single point with a search for lower states in our DFT code, 5 runs (269 to 271 atoms): 129 to 887 s each on 16 vCPUs (AMD EPYC, Intel Xeon).", "sketches of the reaction's routes from a model of springs: 4 s on 2 vCPUs (AMD EPYC).", "searches for saddles and their ends with a learned potential, and not DFT (271 atoms): 50 s on one shared H100.", "r²SCAN single point in our DFT code, 2 runs (271 atoms): 67 to 158 s each on 16 vCPUs (AMD EPYC, Intel Xeon).", "r²SCAN relaxation of a reaction's end in our DFT code, 7 runs (269 to 271 atoms): 98 to 435 s each on 16 vCPUs (AMD EPYC, Intel Xeon).", "search of the reaction's routes with the learned potential PET-MAD (271 atoms): 1,491 s on 16 vCPUs (AMD EPYC).", "r²SCAN elastic band in our DFT code, 3 runs (271 atoms): 1,374 to 5,115 s each on 16 vCPUs (AMD EPYC, Intel Xeon).", "HSE06 single point with a search for lower states in our DFT code, 4 runs (269 to 271 atoms): 34 to 54 s each on one H200.", "HSE06 single point with a search for lower states in our DFT code (270 atoms): 38 s on one H100.", "HISS single point with a search for lower states in our DFT code, 5 runs (269 to 271 atoms): 48 to 64 s each on one H200.", "RPBE single point with a search for lower states in our DFT code, 5 runs (269 to 271 atoms): 129 to 237 s each on 16 vCPUs (AMD EPYC, Intel Xeon).", "r²SCAN+rVV10 single point with a search for lower states in our DFT code, 5 runs (269 to 271 atoms): 131 to 330 s each on 16 vCPUs (AMD EPYC, Intel Xeon).", "r²SCAN displacements of hydrogen in our DFT code, 3 runs (271 atoms): 367 to 647 s each on 16 vCPUs (AMD EPYC, Intel Xeon)."]}